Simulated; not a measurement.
{"formula": "FeNi4Al", "space_group": "C2/m", "property": "electric field gradients and quadrupole couplings", "method": {"name": "r²SCAN", "program": "our DFT code", "known_error": "In our tests on 74 crystals, none a known magnet or with a U, 83 quadrupole couplings lay typically 10% from the measured ones, but small ones can be far off, and in four salts with nearly degenerate d orbitals Fe's Mössbauer splittings were mostly 1.6 to 3 times too large."}, "notes": ["The gradients are for atoms at rest. Vzz is the tensor's principal value of largest size. A coupling is the size of eQVzz/h, for the isotope's tabulated quadrupole moment Q (Stone, IAEA, INDC(NDS)-0833, 2021). A site's number counts its element's sites in the structure's order.", "The gradients are those of the magnetic state, whose order, uneven filling of the orbitals or slight distortion can give a site a gradient or an asymmetry that the structure's symmetry forbids. Where it makes a site's atoms differ, the largest is given. An NQR line leaves out the hyperfine field of that order, which would split it.", "The remaining notes are on the crystal's structure and ground state.", "r²SCAN puts the magnetic metals Cr, Fe and Co too low in energy beside many of their compounds, so one that has been made can seem unstable, most of all where that element is among its competing phases.", "r²SCAN can give a metal moments that are too large, or that the real one lacks, and can choose the wrong order."], "caution": "Some of these results are doubtful; see the notes after them.", "values": {"sites": {"Fe": {"Vzz_1e21_V_per_m2": 1.46, "asymmetry": 0.58}, "Ni1": {"Vzz_1e21_V_per_m2": -2.4, "asymmetry": 0.71, "isotope": "61Ni", "quadrupole_coupling_size_MHz": 9.41, "highest_NQR_line_MHz": 5.09}, "Ni2": {"Vzz_1e21_V_per_m2": -1.94, "asymmetry": 0.85, "isotope": "61Ni", "quadrupole_coupling_size_MHz": 7.62, "highest_NQR_line_MHz": 4.24}, "Al": {"Vzz_1e21_V_per_m2": 0.64, "asymmetry": 0.61, "Vzz_axis": "along b (towards a neighbouring Al)", "isotope": "27Al", "quadrupole_coupling_size_MHz": 2.28, "highest_NQR_line_MHz": 0.644}}}, "structure": {"cell": {"a": 8.405, "b": 2.611, "c": 6.621, "beta": 113.08}, "sites": [["Fe", "2a", 0, 0, 0], ["Ni", "4i", 0.3333, 0, 0.1657], ["Ni", "4i", 0.3362, 0, 0.6696], ["Al", "2c", 0, 0, 0.5]], "relaxed_in": "r²SCAN", "starting_structure": "a calculated one from the Alexandria database"}, "ground_state": {"method": "r²SCAN", "program": "our DFT code", "energy_above_hull_meV_per_atom": 86, "magnetic_order": "antiferromagnetic"}, "notes_on_the_results": {"notes": ["By Löwdin's projections, Al's p orbital along the axis of Vzz holds 0.79 electrons, and the two across it 0.95 each on average. These counts move charge from anions to cations, so they compare only between sites with like neighbours, and to about 0.03 electron. In our tests an imbalance of under 0.2 electron followed the gradient poorly.", "The gradient at Ni1 and Ni2 is less sure than the known error says. In our repeats of gradients over 0.3 × 10²¹ V/m² that passed our other checks, our DFT code's and VASP's sizes differed by over a quarter at 17 of 48 sites of Ni and 12 of 44 of Ir, against 4% of all others.", "At Fe, Ni1 and Ni2, a coarser mesh of k-points may change the gradient by up to a quarter, or by 0.04 × 10²¹ V/m² where it is small.", "Where the asymmetry is near 1, Vzz's sign and axis say little."]}, "run_times": {"this_property": ["Our DFT code, r²SCAN single point with electric field gradients, 2 runs (12 atoms, spin-polarised): 39 s (720 k-points) and 64 s (1,600 k-points) on 16 vCPUs (AMD EPYC).", "Our DFT code, r²SCAN single point (12 atoms, 800 k-points, spin-polarised): 60 s on 16 vCPUs (AMD EPYC).", "Together these used 43 vCPU-minutes."]}}